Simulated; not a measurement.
{"formula": "Ga2Se2S", "space_group": "I4_1md", "property": "refractive index and optical absorption", "method": {"name": "r²SCAN+rVV10 by independent particles, moved to HSE06's gap, without excitons, local fields, phonons or spin–orbit coupling", "program": "dft", "known_error": "In our tests on 54 crystals with direct gaps over 1.2 eV, it missed the refractive index measured below the gap by 3% on average, while Abbe numbers were about a quarter too high, and absorption near the edge was often only half the measured."}, "notes": ["The onsets share the error of HSE06's gap. In our tests on 150 semiconductors to which it gave 1 to 4 eV, HSE06 missed the measured gap by 0.3 eV on average, and was up to about 1 eV too narrow in ionic ones.", "The remaining notes are on the crystal's structure and ground state.", "The gap in r²SCAN+rVV10 is typically 20 to 30% too narrow, by our tests."], "caution": "Some of these results are doubtful; see the notes after them.", "structure": {"cell": {"a": 6.964, "c": 11.12}, "sites": [["Ga", "8b", 0, 0.2374, 0], ["Se", "8b", 0, 0.2436, 0.2167], ["S", "4a", 0, 0, 0.6353]], "relaxed_in": "r²SCAN+rVV10", "starting_structure": "a calculated one from the Alexandria database"}, "values": {"refractive_index_at_long_wavelengths": 2.34, "electronic_permittivity": 5.46, "refractive_index_at_589_nm": 2.47, "refractive_index_at_589_nm_by_polarisation": {"across c": 2.47, "along c": 2.45}, "birefringence_at_long_wavelengths": 0.002, "birefringence_at_589_nm": 0.02, "abbe_number": 13, "onset_of_direct_absorption_at_1_per_μm_eV": 2.95, "onset_above_band_gap_eV": 0.06, "onset_of_direct_absorption_at_10_per_μm_eV": 3.88, "direct_absorption_at_589_nm_per_μm": 0, "efficiency_of_an_ideal_solar_cell_0.5_μm_thick_by_direct_absorption_percent": 5.0}, "ground_state": {"method": "r²SCAN+rVV10", "program": "dft", "energy_above_hull_meV_per_atom": 54, "magnetic_order": "none"}, "notes_on_the_results": {"notes": ["Every transition is moved up by 0.55 eV, which makes the least direct gap 2.89 eV, as in HSE06. That is also its band gap.", "The transition across r²SCAN+rVV10's least direct gap, at Γ, is allowed: its Kane energy 2|p|²/m is 4.26 eV, as a mean over polarisations (6.4 across c and 0.00 along c). That is summed over the 2 transitions within about 0.03 eV of the lowest.", "Some polarisation reaches 1 per μm at 2.92 eV, and at 3.65 eV all of them do, a spread of 0.73 eV. By axis, it is first reached at 2.92 eV across c and 3.65 eV along c.", "Up to 10 eV, the mean ε₂, smoothed by 0.1 eV, has peaks of 9.7 at 5.7 eV and 10 at 6.6 eV.", "Sunlight (AM1.5G) offers 2.5 mA/cm² above the band gap of 2.89 eV, of which a film 500 nm thick on a mirror, with no reflection at its front, absorbs 2.1. With only the radiative loss of a perfect absorber with that gap, a film's efficiency would be 5.0%.", "Spin–orbit coupling, which is left out, narrows the band gap by 0.05 eV, and may move the onsets by as much.", "The remaining notes are on the crystal's structure and ground state.", "Another structure of this formula, one from OQMD in space group Cc, lies 50 meV per atom below the crystal."]}, "run_times": {"this_property": ["HSE06 single point with band energies (10 atoms, 32 k-points, bands at 3 k-points): 23 s on 16 vCPUs (Intel Xeon).", "r²SCAN+rVV10 single point with independent-particle optics (10 atoms, 75 k-points, 113 bands, k·p interpolation between the k-points): 63 s on 4 vCPUs (Intel Xeon).", "r²SCAN+rVV10 single point with independent-particle optics (10 atoms, 75 k-points, 1 k-point for the optics, 19 empty bands): 57 s on 4 vCPUs (Intel Xeon).", "Together these used 14 vCPU-minutes."]}}